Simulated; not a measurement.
{"formula": "Ba2IrPtIn4", "space_group": "Amm2", "property": "surface energy and work function", "of": {"face": "(1 0 0)", "terminations": ["In, with BaIr at 1.54 Å beneath it as cut", "In, with BaPt at 1.59 Å beneath it as cut"]}, "method": {"name": "r²SCAN on a slab", "program": "dft", "known_error": "In our r²SCAN tests, work functions were 0.2 eV too low on average and up to 0.7 (37 faces of 16 crystals), and five elements' mean surface energies within 21% of measurement; compounds' are untested."}, "notes": ["The surface stress is rough: in our test on one face of a metal, it went from 0.8 to 1.9 N/m with the mesh and the thickness.", "The cut breaks 15.2 Ba–In (3.60 to 3.64 Å), 7.6 In–In (3.11 Å), 3.8 Ir–In (2.79 Å) and 3.8 Pt–In (2.82 Å) bonds per nm², for the two new faces together.", "The slab's two sides differ, so its energy and stress are their means, and any pair of numbers is in the order of the terminations.", "The slab is bare and stoichiometric. A learned potential (PET-OMat) chose its cut and starting positions, from which r²SCAN relaxed it, with its middle held. A reconstruction may have been missed, and no other thickness was tried.", "The values leave out spin–orbit coupling."], "values": {"mean_surface_energy_J_per_m2": 0.82, "work_function_eV": [3.62, 3.79], "mean_tensile_surface_stress_averaged_over_directions_N_per_m": 0.6, "outer_atoms_move_out_from_slab_middle_A": [{"In": -0.11}, {"In": -0.13}]}, "structure": {"cell": {"a": 8.089, "b": 4.524, "c": 11.644}, "sites": [["Ba", "2a", 0, 0, 0], ["Ba", "2b", 0.5, 0, 0.1018], ["Ir", "2a", 0, 0, 0.2694], ["Pt", "2b", 0.5, 0, 0.8281], ["In", "4c", 0.1901, 0, 0.7177], ["In", "4c", 0.3031, 0, 0.3839]], "relaxed_in": "r²SCAN", "starting_structure": "a calculated one from the Open Quantum Materials Database", "slab": {"atoms": 16, "thickness_A": 16.2, "surface_cell": {"a": 4.52, "b": 6.25, "gamma": 68.8}}}, "ground_state": {"method": "r²SCAN", "program": "dft", "energy_above_hull_meV_per_atom": 0, "magnetic_order": "none"}, "notes_on_the_results": {"notes": ["Another cut of this face gives 0.86 J/m², as the mean of its two sides."]}, "run_times": {"this_property": ["The learned potential PET-OMat, first guess at the structure, which DFT may not use (8 atoms): 10 s on 4 vCPUs (AMD EPYC).", "The learned potential PET-OMat, screening and relaxations of candidate slabs, 3 runs (at most 112 atoms): from 22 s (1 face) to 2.2 min (13 faces) on 16 vCPUs, summing to 3.1 min.", "r²SCAN relaxation in a fixed cell, 5 runs (cell with vacuum): from 52 s (24 atoms, 40 k-points, 7 steps) to 2.9 min (40 atoms, 20 k-points, 7 steps) on 16 vCPUs (Intel Xeon), summing to 10 min.", "r²SCAN single point, 10 runs: from 15 s (8 atoms, 1,008 k-points) to 3.6 min (48 atoms, 42 k-points, cell with vacuum) on 16 vCPUs, summing to 15 min.", "Together these used 7.7 vCPU-hours.", "These runs were for 5 cuts of its faces together."]}}